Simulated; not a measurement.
{"formula": "CdIn4As4Se", "space_group": "R3m", "property": "self-trapping of a carrier as a small polaron", "of": {"carrier": "electron"}, "method": {"name": "r²SCAN+rVV10 supercell at one k-point, searched from several distortions in PBEsol, with the carrier's self-interaction avoided by taking its energy from an orbital of the distorted, neutral cell and its forces from a run with a twentieth of it", "program": "VASP 6.6.1, with our DFT code for the permittivities", "known_error": "In 34 cases in oxides and halides, of which only three were free holes, it agreed with measurement on whether a carrier traps itself."}, "notes": ["A starting distortion around a single atom was calculated for In, and for no other element. A lower state may have been missed, since the starting structures covered three of the four sites of In.", "Only a few of the crystal's bonds and sites were distorted, so a trap elsewhere isn't ruled out."], "caution": "The crystal's structure or ground state is in some doubt; see the notes after the results.", "values": {"trapping_energy_eV": 0.0}, "structure": {"cell": {"a": 4.299, "c": 52.852}, "sites": [["Cd", "3a", 0, 0, 0], ["In", "3a", 0, 0, 0.1983], ["In", "3a", 0, 0, 0.3986], ["In", "3a", 0, 0, 0.5978], ["In", "3a", 0, 0, 0.7984], ["As", "3a", 0, 0, 0.049], ["As", "3a", 0, 0, 0.2484], ["As", "3a", 0, 0, 0.4488], ["As", "3a", 0, 0, 0.8486], ["Se", "3a", 0, 0, 0.6474]], "relaxed_in": "r²SCAN+rVV10", "starting_structure": "a calculated one, made by putting other elements into a structure from the Materials Project or the Crystallography Open Database and relaxing it with the learned potential PET-OMat"}, "ground_state": {"method": "r²SCAN+rVV10", "program": "our DFT code", "energy_above_hull_meV_per_atom": 8, "magnetic_order": "none"}, "notes_on_the_results": {"notes": ["The supercell has 70 atoms, and its images lie 11.4 Å apart. In that cell, at one mean-value k-point, away from Γ, VASP relaxed four starting distortions with PBEsol, in which none bound the electron, and then the likeliest of them with r²SCAN+rVV10. In r²SCAN+rVV10, at that k-point, the undistorted cell's lowest empty orbital is 55% on In, 32% on As, 6% on Se and 6% on Cd, counting only what lies within spheres about the atoms, which would miss much of it if it is s-like.", "No self-trapped electron was found. From the likeliest starting structure it spread too far to count as localised in both functionals, even when the forces that it exerts on the atoms were artificially increased. So the trapping energy is given as 0. A large polaron, wider than the cell, isn't ruled out.", "The remaining notes are on the crystal's structure and ground state.", "In r²SCAN+rVV10, a gap as narrow as this crystal's is often half the real one, or less."]}, "run_times": {"this_property": ["Our DFT code, r²SCAN single point, 2 runs (10 atoms): 9 s (49 k-points) and 22 s (169 k-points) on 4 vCPUs (AMD EPYC).", "Our DFT code, r²SCAN single point with band energies, 3 runs (10 atoms, 100 k-points): from 14 s (bands at 8 k-points) to 24 s (bands at 55 k-points) on 4 vCPUs (AMD EPYC), summing to 55 s.", "Our DFT code, r²SCAN DFPT permittivity and Born charges with their ground state (10 atoms, 25 k-points): 6.9 min on 4 vCPUs (AMD EPYC).", "Our DFT code, r²SCAN DFPT Γ-point phonons with their ground state (10 atoms, 25 k-points): 43 min on 4 vCPUs (Intel Xeon Platinum 8488C).", "pydefect, finite-size charge corrections: 2 s on 4 vCPUs (AMD EPYC)."]}}